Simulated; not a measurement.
{"formula": "SrPdVO5", "space_group": "P-1", "property": "magnetic ground state among collinear orders", "method": {"name": "r²SCAN", "program": "dft", "known_error": "On insulators without a U in our tests, it told rightly whether a magnet has a net moment or is an antiferromagnet in 124 of 135, missed measured ordered moments by 0.4 μB on average, and gave an order to 9 of 22 that really have none. Its competing phases and elements may have used any of our builds. Put on one zero, their energies agreed within 0.13 meV per atom in nine of ten, but about one magnetic run in fifty ended in another state."}, "notes": ["The moments are spins alone, and a site's is that within a sphere whose radius is about 0.4 of its atom's shortest bond.", "A label such as Pd1 counts that element's sites, in the structure's order."], "caution": "Some of these results are doubtful; see the notes after them.", "structure": {"cell": {"a": 5.821, "b": 6.175, "c": 7.053, "alpha": 107.26, "beta": 97.96, "gamma": 111.49}, "sites": [["Sr", "2i", 0.3467, 0.6828, 0.2273], ["Pd", "1a", 0, 0, 0], ["Pd", "1b", 0, 0, 0.5], ["V", "2i", 0.3308, 0.661, 0.7399], ["O", "2i", 0.0578, 0.9042, 0.2374], ["O", "2i", 0.0991, 0.6717, 0.865], ["O", "2i", 0.2588, 0.3626, 0.576], ["O", "2i", 0.3739, 0.8514, 0.6096], ["O", "2i", 0.391, 0.255, 0.0688]], "relaxed_in": "r²SCAN", "starting_structure": "a calculated one from the Alexandria database"}, "values": {"magnetic_order": "antiferromagnetic", "kind_of_order_is_decided_in_this_method": true, "net_moment_μB_per_formula_unit": 0.0, "site_moments_μB": {"Pd1": [0.59, -0.59], "Pd2": [0.29, -0.29], "O1": [0.27, -0.27, 0.23, -0.23], "O2": [0.08, -0.08], "O5": [0.04, -0.04]}, "list_of_orders_from_another_structure_or_filling": [{"order": "parallel spins", "energy_meV_per_magnetic_atom": 0}, {"order": "spins opposed in none of the Pd–Pd pairs at 3.51 Å and half at 5.97 Å", "energy_meV_per_magnetic_atom": 15.3}, {"order": "spins opposed in none of the Pd–Pd pairs at 3.51 Å and 3/4 at 5.97 Å", "energy_meV_per_magnetic_atom": 19.0}, {"order": "spins opposed in none of the Pd–Pd pairs at 3.51 Å and all at 5.97 Å", "energy_meV_per_magnetic_atom": 25}, {"order": "the ground state's order (spins opposed in half of the Pd–Pd pairs at 3.51 Å and half at 5.97 Å)", "energy_meV_per_magnetic_atom": 53}, {"order": "spins opposed in all of the Pd–Pd pairs at 3.51 Å and all at 5.97 Å (0.3 μB on Pd)", "energy_meV_per_magnetic_atom": 132}]}, "ground_state": {"method": "r²SCAN", "program": "dft", "energy_above_hull_meV_per_atom": 78}, "notes_on_the_results": {"notes": ["By their coarse meshes of k-points, the list's energies can be several meV off.", "The runs in the list of orders had another structure, spin state or filling of the orbitals than the ground state, so their energies don't measure the coupling of its spins.", "The crystal's relaxation began in space group C2/c with 16 atoms in the primitive cell, and didn't keep that symmetry.", "Spins are parallel out to 5.82 Å, and opposed in all of the Pd1–Pd1 pairs at 6.17 Å and in all at 6.76 Å. That leaves out the Pd atoms with smaller moments. The spins form alternating (0 1 −1) layers, 5.2 Å apart.", "This is the lowest state found from 15 collinear starts. The list's distances and energies, per magnetic atom, are from rougher runs with fewer k-points, on the structure to which parallel spins first relaxed. With the two compared states relaxed and with the full k-points, this state lies 7.7 meV per magnetic atom below parallel spins. The list leaves out further states, from +51 up. The atoms that count as magnetic here are half of the Pd.", "This order ends lower than in the list, after a relaxation that strains the crystal by up to 5.7% and shifts atoms by up to 0.29 Å.", "Parallel spins gain 191 meV per magnetic atom by a distortion that changes the crystal's symmetry, to which an opposed order led, and the comparison allows for that.", "Without a U, the gap in r²SCAN of a compound with moments on an open d shell can be several times too narrow."]}}